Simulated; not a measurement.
{"material": "Mo on In₂AsP(110)", "family": "semiconductors under one contact", "design": {"semiconductor": "In2AsP", "face": "(110)", "contact": "Mo"}, "name": "Mo on In₂AsP(110)", "semiconductor": "In2AsP", "semiconductor_face": "(110)", "contact": "Mo", "contact_structure": "bcc", "contact_space_group": "Im-3m", "spin": "none, so any magnetic order is left out", "terminating_element": null, "segregated_element": null, "method": "Periodic cells of alternating semiconductor and contact, each with two interfaces and its own orientation of the contact, which takes the strain. The learned potential PET-MAD chose each cell's endings and arrangement. Our DFT code then relaxed all but the semiconductor's middle in r²SCAN (PAW, 480 eV). A barrier joins r²SCAN's Fermi level to the bulk's HSE06 band edges through the electrostatic potential in that middle, with spin–orbit coupling in the valence edge. It and the interface energy are means of the cell's two interfaces. The interface energy is against the bulk semiconductor and the strained contact, whose strain energy is the learned potential's, at the chemical potentials given, which are in the middle of any range that is left free, and against the pure element for any added atoms. That with no reservoir has each cell at the potentials that favour it least, of those that the two crystals allow with the difference between the two mixed elements held as given. A relaxation has settled once its forces are under 0.12 eV/Å and the next step promises under 0.03 eV, or once they are under 0.35 eV/Å and two steps have gained under 0.03 eV.", "check_against_measurements": {"summary": "The calculated electron barriers were compared with 84 published values, for cleanly laid metals and a few silicides on 16 semiconductors, and their difference between two semiconductors under one contact was 0.42 eV off (root mean square), or 0.38 eV without two partly finished cases. Diamond, SiC, GaN and ZnO were then set aside, as their barriers had been 0.6 to 1.2 eV off in separate checks of changing the contact, and on the other eleven it was 0.30 eV off, against 0.58 eV for predicting none, with barriers that were 0.16 eV too low on average, and nearly 0.4 eV on ZnS, ZnTe and CdTe. The difference between two contacts on one III–V crystal was worse than predicting none, and so was that between two nitrides or other such compounds on Si or Ge. On Ge, counting a later comparison, six of the seven contacts that were calculated under 0.35 eV measure 0.49 to 0.60. The ordered alloys, InAs, GaSb, AlSb, AlP, BP, BAs, BeTe, CdSe, the polar faces of CdS, compound contacts on any of these but Si and Ge, hole barriers, interface energies and the effect of changing the face are unchecked.", "properties": {"electron barrier": {"bar": "missed, with an error in a change of 0.42 eV, against a bar of 0.40 and 1.50 for predicting no change, once two partly finished cases are counted", "least_change_taken_as_resolved": "0.45 eV"}}, "failed": {"a barrier's change between two contacts on one III–V crystal": "an error in a change of 0.22 eV, against a bar of 0.40 and 0.17 for predicting no change", "a barrier's change between two nitrides or other such compounds on Si or Ge": "an error in a change of 0.36 eV, against a bar of 0.40 and 0.26 for predicting no change"}}, "notes": ["with one cell, the barrier is that of the arrangement found, and another search could give a different one", "arsenic's chemical potential is against its layers as r²SCAN relaxed them, which lie much further apart than in grey arsenic", "every interface is clean and at 0 K; the search lets the outer 3 to 4 Å of each crystal mix, which for a reactive metal can take up most or all of the contact, as that may be only 11 Å thick", "the search is short and can miss the lowest arrangement, and the barriers have no image lowering or band bending", "the k-mesh is shifted to leave out the zone's centre, so states at a band's very edge aren't sampled; a negative barrier means that the Fermi level lies in the band, and its size is rough", "VASP supplied the band edges' small steps from the k-mesh to the true extrema, and the spin–orbit shift", "the two mixed elements' chemical potentials differ as the energies of formation of InAs and InP do, or as nearly as the contact allows", "In₂AsP is an ordered crystal, which stands for the alloy with equal parts"], "caution": "Some of these results are doubtful; see the notes after them.", "electron_barrier_eV": -0.16, "hole_barrier_eV": 0.91, "hse06_band_gap_eV": 0.75, "interface_energy_J_per_m2": 0.84, "interface_energy_with_no_reservoir_J_per_m2": 1.07, "values_are": "means over the cells", "cells_without_a_result": 0, "barrier_standard_error_eV": 0.14, "barrier_standard_error_is": "from the 0.14 eV by which such a contact's cells usually scatter", "chemical_potentials_against_the_elements_eV": {"In": -0.37, "As": -0.39, "P": -0.37, "Mo": 0.0}, "cells": [{"contact_face": "(100)", "contact_strains_percent": [1.1, -4.8], "area_angstrom2": 76.5, "formula": "As18In36Mo64P24", "electron_barrier_eV": -0.16, "hole_barrier_eV": 0.91, "interface_energy_J_per_m2": 0.84, "depth_of_the_deepest_atom_whose_bonding_differs_from_the_bulks_angstrom": 3.9, "k_mesh": [4, 2, 1], "largest_force_eV_per_angstrom": 0.114, "relaxation_settled": true, "thickest_mixed_layer_angstrom": 0.0, "contact_atoms": 64, "contact_atoms_over_3.6_angstrom_from_the_semiconductors": 35, "structure_from_the_learned_potential": {"lattice_angstrom": [[0.0, 6.001, 0.0], [-12.744, 0.0, 0.0], [5.811, -0.407, 39.019]], "species": ["Mo", "Mo", "Mo", "Mo", "Mo", "Mo", "Mo", "Mo", "Mo", "Mo", "Mo", "Mo", "Mo", "Mo", "Mo", "Mo", "Mo", "Mo", "Mo", "Mo", "Mo", "Mo", "Mo", "Mo", "P", "P", "P", "P", "As", "As", "As", "In", "In", "In", "In", "In", "In", "P", "P", "P", "As", "As", "As", "In", "In", "In", "In", "P", "In", "P", "In", "P", "As", "As", "As", "In", "In", "In", "In", "P", "In", "P", "In", "P", "As", "As", "As", "In", "In", "In", "In", "P", "In", "P", "In", "P", "As", "As", "As", "In", "In", "In", "In", "In", "In", "P", "P", "P", "As", "As", "As", "In", "In", "In", "In", "In", "In", "P", "P", "P", "P", "P", "Mo", "Mo", "Mo", "Mo", "Mo", "Mo", "Mo", "Mo", "Mo", "Mo", "Mo", "Mo", "Mo", "Mo", "Mo", "Mo", "Mo", "Mo", "Mo", "Mo", "Mo", "Mo", "Mo", "Mo", "Mo", "Mo", "Mo", "Mo", "Mo", "Mo", "Mo", "Mo", "Mo", "Mo", "Mo", "Mo", "Mo", "Mo", "Mo", "Mo"], "cartesian_positions_angstrom": [[-10.086, 5.87, -15.313], [-6.877, 5.869, -15.318], [-6.878, 2.868, -15.312], [-10.083, 2.868, -15.31], [-0.524, 5.864, -15.272], [-3.697, 5.864, -15.274], [-0.522, 2.872, -15.271], [-3.698, 2.872, -15.277], [-8.482, 4.359, -13.775], [-8.482, 1.371, -13.712], [-5.264, 1.376, -13.685], [-11.702, 1.375, -13.682], [-11.655, 4.356, -13.682], [-5.308, 4.358, -13.685], [-2.11, 4.364, -13.652], [-2.112, 1.377, -13.62], [-10.023, 5.847, -12.154], [-6.938, 5.847, -12.157], [-6.962, 2.903, -12.074], [-9.998, 2.902, -12.069], [-0.466, 5.793, -12.037], [-3.752, 5.792, -12.038], [-0.483, 2.891, -12.024], [-3.733, 2.89, -12.028], [-5.352, 1.314, -11.103], [-11.611, 1.314, -11.099], [-2.11, 1.261, -11.073], [-8.48, 1.349, -11.025], [-8.481, 4.484, -10.5], [-4.104, 4.638, -9.72], [-0.107, 4.637, -9.722], [-6.227, 3.124, -9.301], [-10.734, 3.117, -9.296], [-2.106, 3.093, -9.161], [-8.489, 5.83, -7.701], [-4.26, 0.053, -7.434], [-12.723, 0.051, -7.434], [-6.422, 1.45, -7.414], [-10.558, 1.442, -7.408], [-2.117, 1.432, -7.312], [-8.496, 4.501, -5.309], [-4.248, 4.501, -5.309], [-12.744, 4.501, -5.309], [-10.62, 2.953, -5.309], [-6.372, 2.953, -5.309], [-2.124, 2.953, -5.309], [-8.496, 0.047, -3.186], [-10.62, 1.5, -3.186], [-4.248, 0.047, -3.186], [-6.372, 1.5, -3.186], [-12.744, 0.047, -3.186], [-2.124, 1.5, -3.186], [-8.496, 4.501, -1.062], [-4.248, 4.501, -1.062], [-12.744, 4.501, -1.062], [-10.62, 2.953, -1.062], [-6.372, 2.953, -1.062], [-2.124, 2.953, -1.062], [-8.496, 0.047, 1.062], [-10.62, 1.5, 1.062], [-4.248, 0.047, 1.062], [-6.372, 1.5, 1.062], [-12.744, 0.047, 1.062], [-2.124, 1.5, 1.062], [-8.496, 4.501, 3.186], [-4.248, 4.501, 3.186], [-12.744, 4.501, 3.186], [-10.62, 2.953, 3.186], [-6.372, 2.953, 3.186], [-2.124, 2.953, 3.186], [-8.496, 0.047, 5.309], [-10.62, 1.5, 5.309], [-4.248, 0.047, 5.309], [-6.372, 1.5, 5.309], [-12.744, 0.047, 5.309], [-2.124, 1.5, 5.309], [-4.251, 4.468, 7.405], [-8.499, 4.481, 7.417], [-0.002, 4.482, 7.418], [-10.624, 2.952, 7.434], [-2.136, 2.929, 7.452], [-6.368, 2.928, 7.452], [-8.541, 0.112, 9.453], [-12.719, 0.113, 9.454], [-4.258, 5.933, 9.559], [-6.363, 1.417, 9.576], [-2.152, 1.418, 9.575], [-10.629, 1.595, 9.646], [-4.252, 4.173, 11.538], [-8.45, 4.551, 11.544], [-0.056, 4.555, 11.549], [-1.982, 2.76, 11.763], [-6.524, 2.76, 11.767], [-10.626, 3.059, 11.851], [-1.07, 5.515, 13.765], [-7.459, 5.514, 13.772], [-4.268, 5.47, 13.8], [-10.629, 2.439, 14.408], [-1.14, 2.458, 14.469], [-7.378, 2.459, 14.473], [-10.63, 5.45, 14.671], [-4.261, 2.492, 14.716], [-12.201, 1.0, 15.671], [-9.061, 1.002, 15.675], [-12.193, 3.893, 15.712], [-9.07, 3.894, 15.719], [-5.881, 0.938, 15.727], [-2.64, 0.937, 15.725], [-2.616, 3.933, 15.797], [-5.9, 3.934, 15.804], [-1.072, 5.461, 17.32], [-7.445, 5.46, 17.328], [-10.629, 2.458, 17.336], [-4.258, 2.452, 17.344], [-10.629, 5.46, 17.346], [-4.26, 5.459, 17.356], [-1.075, 2.454, 17.359], [-7.441, 2.453, 17.365], [-12.223, 0.95, 18.922], [-9.036, 0.95, 18.93], [-2.664, 0.955, 18.93], [-5.856, 0.954, 18.935], [-12.224, 3.962, 18.926], [-9.035, 3.962, 18.932], [-2.668, 3.961, 18.942], [-5.854, 3.961, 18.951], [-1.068, 5.459, 20.509], [-10.628, 5.459, 20.524], [-7.45, 5.459, 20.524], [-4.262, 5.459, 20.521], [-1.068, 2.457, 20.517], [-10.627, 2.457, 20.512], [-7.45, 2.457, 20.53], [-4.262, 2.457, 20.518], [-2.666, 3.96, 22.119], [-12.217, 3.958, 22.138], [-9.041, 3.957, 22.152], [-5.862, 3.959, 22.146], [-2.666, 0.958, 22.136], [-12.22, 0.958, 22.14], [-9.041, 0.958, 22.162], [-5.859, 0.958, 22.145]]}, "structure_relaxed_in_r2scan": {"lattice_angstrom": [[0.0, 6.001, 0.0], [-12.744, 0.0, 0.0], [5.815, -0.472, 39.029]], "species": ["Mo", "Mo", "Mo", "Mo", "Mo", "Mo", "Mo", "Mo", "Mo", "Mo", "Mo", "Mo", "Mo", "Mo", "Mo", "Mo", "Mo", "Mo", "Mo", "Mo", "Mo", "Mo", "Mo", "Mo", "P", "P", "P", "P", "As", "As", "As", "In", "In", "In", "In", "In", "In", "P", "P", "P", "As", "As", "As", "In", "In", "In", "In", "P", "In", "P", "In", "P", "As", "As", "As", "In", "In", "In", "In", "P", "In", "P", "In", "P", "As", "As", "As", "In", "In", "In", "In", "P", "In", "P", "In", "P", "As", "As", "As", "In", "In", "In", "In", "In", "In", "P", "P", "P", "As", "As", "As", "In", "In", "In", "In", "In", "In", "P", "P", "P", "P", "P", "Mo", "Mo", "Mo", "Mo", "Mo", "Mo", "Mo", "Mo", "Mo", "Mo", "Mo", "Mo", "Mo", "Mo", "Mo", "Mo", "Mo", "Mo", "Mo", "Mo", "Mo", "Mo", "Mo", "Mo", "Mo", "Mo", "Mo", "Mo", "Mo", "Mo", "Mo", "Mo", "Mo", "Mo", "Mo", "Mo", "Mo", "Mo", "Mo", "Mo"], "cartesian_positions_angstrom": [[-10.086, 5.917, -15.351], [-6.879, 5.917, -15.36], [-6.882, 2.917, -15.343], [-10.079, 2.916, -15.347], [-0.527, 5.902, -15.311], [-3.698, 5.904, -15.319], [-0.525, 2.911, -15.307], [-3.698, 2.912, -15.312], [-8.483, 4.42, -13.794], [-8.483, 1.425, -13.726], [-5.272, 1.412, -13.72], [-11.69, 1.412, -13.72], [-11.665, 4.404, -13.733], [-5.3, 4.406, -13.737], [-2.11, 4.401, -13.704], [-2.11, 1.407, -13.666], [-10.018, 5.903, -12.215], [-6.945, 5.903, -12.22], [-6.962, 2.941, -12.133], [-9.996, 2.946, -12.122], [-0.442, 5.778, -12.073], [-3.777, 5.78, -12.072], [-0.479, 2.953, -12.045], [-3.747, 2.95, -12.06], [-5.361, 1.355, -11.148], [-11.602, 1.358, -11.152], [-2.111, 1.288, -11.18], [-8.48, 1.4, -10.948], [-8.472, 4.493, -10.667], [-4.175, 4.622, -9.745], [-0.053, 4.624, -9.743], [-6.323, 3.068, -9.293], [-10.639, 3.083, -9.291], [-2.115, 3.106, -9.213], [-8.5, 5.795, -7.757], [-4.25, 0.034, -7.456], [-12.738, 0.036, -7.455], [-6.417, 1.414, -7.373], [-10.575, 1.42, -7.376], [-2.123, 1.446, -7.342], [-8.496, 4.501, -5.309], [-4.248, 4.501, -5.309], [-12.744, 4.501, -5.309], [-10.62, 2.953, -5.309], [-6.372, 2.953, -5.309], [-2.124, 2.953, -5.309], [-8.496, 0.047, -3.186], [-10.62, 1.5, -3.186], [-4.248, 0.047, -3.186], [-6.372, 1.5, -3.186], [-12.744, 0.047, -3.186], [-2.124, 1.5, -3.186], [-8.496, 4.501, -1.062], [-4.248, 4.501, -1.062], [-12.744, 4.501, -1.062], [-10.62, 2.953, -1.062], [-6.372, 2.953, -1.062], [-2.124, 2.953, -1.062], [-8.496, 0.047, 1.062], [-10.62, 1.5, 1.062], [-4.248, 0.047, 1.062], [-6.372, 1.5, 1.062], [-12.744, 0.047, 1.062], [-2.124, 1.5, 1.062], [-8.496, 4.501, 3.186], [-4.248, 4.501, 3.186], [-12.744, 4.501, 3.186], [-10.62, 2.953, 3.186], [-6.372, 2.953, 3.186], [-2.124, 2.953, 3.186], [-8.496, 0.047, 5.309], [-10.62, 1.5, 5.309], [-4.248, 0.047, 5.309], [-6.372, 1.5, 5.309], [-12.744, 0.047, 5.309], [-2.124, 1.5, 5.309], [-4.251, 4.489, 7.412], [-8.503, 4.5, 7.427], [-0.001, 4.5, 7.428], [-10.624, 2.961, 7.444], [-2.136, 2.946, 7.451], [-6.367, 2.947, 7.45], [-8.529, 0.128, 9.484], [-12.725, 0.128, 9.485], [-4.256, 5.937, 9.595], [-6.354, 1.44, 9.555], [-2.157, 1.439, 9.557], [-10.627, 1.617, 9.654], [-4.26, 4.184, 11.572], [-8.451, 4.609, 11.593], [-0.06, 4.611, 11.596], [-1.959, 2.791, 11.736], [-6.557, 2.783, 11.739], [-10.628, 3.111, 11.852], [-1.101, 5.522, 13.819], [-7.425, 5.52, 13.822], [-4.264, 5.433, 13.86], [-10.631, 2.435, 14.387], [-1.128, 2.43, 14.367], [-7.398, 2.428, 14.37], [-10.633, 5.443, 14.717], [-4.262, 2.449, 14.663], [-12.21, 1.02, 15.662], [-9.054, 1.02, 15.664], [-12.222, 3.895, 15.709], [-9.049, 3.894, 15.717], [-5.884, 0.932, 15.736], [-2.643, 0.933, 15.733], [-2.608, 3.905, 15.787], [-5.915, 3.904, 15.795], [-1.064, 5.441, 17.299], [-7.462, 5.441, 17.302], [-10.634, 2.446, 17.333], [-4.262, 2.432, 17.306], [-10.632, 5.439, 17.336], [-4.262, 5.428, 17.335], [-1.066, 2.446, 17.327], [-7.457, 2.445, 17.334], [-12.232, 0.938, 18.903], [-9.033, 0.938, 18.914], [-2.668, 0.938, 18.906], [-5.859, 0.936, 18.911], [-12.23, 3.943, 18.911], [-9.036, 3.944, 18.914], [-2.671, 3.943, 18.918], [-5.854, 3.941, 18.925], [-1.072, 5.444, 20.48], [-10.628, 5.444, 20.492], [-7.453, 5.44, 20.496], [-4.263, 5.441, 20.492], [-1.077, 2.438, 20.484], [-10.632, 2.442, 20.487], [-7.446, 2.44, 20.494], [-4.263, 2.436, 20.476], [-2.667, 3.945, 22.097], [-12.222, 3.938, 22.102], [-9.039, 3.938, 22.108], [-5.86, 3.94, 22.11], [-2.668, 0.94, 22.121], [-12.216, 0.939, 22.12], [-9.039, 0.939, 22.14], [-5.861, 0.935, 22.124]]}}], "notes_on_the_results": {"notes": ["in cell 1 the two interfaces together are rich in the semiconductor's anions, as the search could choose among a face's endings and add atoms; a real contact with fewer to draw on could have another barrier", "at electron barriers under 0.10 eV the Fermi level is inside r²SCAN's own conduction band, whose electrons may hold the barrier up", "the search could add or remove atoms at the chemical potentials given, as if from a reservoir, and the interface energy includes what that gained; had the two crystals been their only source, with pure elements left over or the alloy's proportions shifted, the same cells would give 1.07 J/m², or less if those elements reacted in turn"]}, "run_times": ["structure search with the learned potential PET-MAD, 3 runs (100 to 146 atoms): 443 to 817 s each on 16 vCPUs (AMD EPYC).", "r²SCAN relaxation in our DFT code (142 atoms): 220 s on 16 vCPUs (AMD EPYC).", "r²SCAN single point in our DFT code (142 atoms): 378 s on 16 vCPUs (AMD EPYC)."]}